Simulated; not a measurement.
{"series": "Ions by the loss of Cp from RuCpEt(CO)ₙ, in the gas", "what_changes": "the number of CO ligands, n", "about": "These values are gathered from the members' own records, and the series may have further members that aren't given here. A pair of members is compared in the methods that have both. The methods disagree on it if two put it in opposite orders, each by more than any stated margin, and it's otherwise too close to tell if one is within that margin. Signs are counted likewise. A percentage is null where the mean size is within the margin. Agreement between methods doesn't show that they're right.", "quantities": [{"quantity": "the threshold at 0 K of dissociative attachment, with the electron on what is lost, in eV", "methods_and_checks": ["A threshold is the least energy that an electron has to bring for the parts at rest, with no barrier or resonance calculated, and a negative one means that the step gives out energy. Single points in PySCF, in a triple-zeta basis with diffuse functions (quadruple zeta for CCSD(T)), on ωB97X-D3(BJ) structures, with a shared spin–orbit shift and, unless the value is vertical, zero-point energy. A member may never have been made. Each ion has the lowest form that any start reached. Other isomers weren't searched for, and may lie lower. Thresholds of attachment aren't checked against measurements."], "members": [{"member": "e⁻ + RuCpEt → RuEt + Cp⁻", "note": "RuCpEt has 1 further Ru–C contact at a bonding distance (2.30 Å) and 1 further Ru–H contact at a bonding distance (1.82 Å). ωB97M-V is 0.35 eV from CCSD(T) for this value, so the main value is unsure. CCSD(T) is unsure, since its triples move it by 0.65 eV for this value. Its own record has more doubts.", "ωB97M-V": 2.44, "PBE0-D3(BJ)": 2.34, "r²SCAN-D4": 2.42, "B2GP-PLYP-D3(BJ)": 2.7, "CCSD(T)": 2.79}, {"member": "e⁻ + RuCpEt(CO) → RuEt(CO) + Cp⁻", "note": "RuCpEt(CO) has 1 further Ru–C contact at a bonding distance (2.25 Å) and 1 further Ru–H contact at a bonding distance (1.74 Å). RuEt(CO) has 1 further Ru–H contact at a bonding distance (1.97 Å).", "ωB97M-V": 2.32, "PBE0-D3(BJ)": 2.28, "r²SCAN-D4": 2.29, "B2GP-PLYP-D3(BJ)": 2.58}, {"member": "e⁻ + RuCpEt(CO)2 → RuEt(CO)2 + Cp⁻", "note": "RuEt(CO)2 has 1 further Ru–H contact at a bonding distance (1.87 Å).", "ωB97M-V": 1.96, "PBE0-D3(BJ)": 1.91, "r²SCAN-D4": 1.94, "B2GP-PLYP-D3(BJ)": 2.3}], "agreement": {"margin": 0.05, "all methods": {"on_each_member's_sign": {"agree": 3, "disagree": 0}, "on_each_pair's_order": {"agree": 3, "disagree": 0}}, "PBE0-D3(BJ) against ωB97M-V": {"on_each_member's_sign": {"agree": 3, "disagree": 0}, "on_each_pair's_order": {"agree": 3, "disagree": 0}, "mean_difference": -0.0633, "mean_absolute_difference_as_percent_of_the_mean_size": 2.8, "mean_absolute_difference_in_changes_between_members_as_percent_of_their_mean_size": 12.5}, "r²SCAN-D4 against ωB97M-V": {"on_each_member's_sign": {"agree": 3, "disagree": 0}, "on_each_pair's_order": {"agree": 3, "disagree": 0}, "mean_difference": -0.0233, "mean_absolute_difference_as_percent_of_the_mean_size": 1.0, "mean_absolute_difference_in_changes_between_members_as_percent_of_their_mean_size": 2.1}, "B2GP-PLYP-D3(BJ) against ωB97M-V": {"on_each_member's_sign": {"agree": 3, "disagree": 0}, "on_each_pair's_order": {"agree": 3, "disagree": 0}, "mean_difference": 0.287, "mean_absolute_difference_as_percent_of_the_mean_size": 12.8, "mean_absolute_difference_in_changes_between_members_as_percent_of_their_mean_size": 16.7}}}, {"quantity": "the threshold at 0 K of dissociative ionisation, in eV", "methods_and_checks": ["A threshold is the least energy that an electron has to bring for the parts at rest, with no barrier or resonance calculated, and a negative one means that the step gives out energy. Single points in PySCF, in a triple-zeta basis with diffuse functions (quadruple zeta for CCSD(T)), on ωB97X-D3(BJ) structures, with a shared spin–orbit shift and, unless the value is vertical, zero-point energy. A member may never have been made. Each ion has the lowest form that any start reached. Other isomers weren't searched for, and may lie lower. The check that follows covers only the members that are marked as within it. On 16 measured thresholds of dissociative ionisation (of halomethanes, three hydrides and three carbonyls), ωB97M-V is off by a mean of 0.25 eV (2.1%), which passes the limit of 3% that was set beforehand, as do its trends."], "members": [{"member": "e⁻ + RuCpEt → RuEt⁺ (rearranged) + Cp + 2 e⁻", "note": "RuCpEt has 1 further Ru–C contact at a bonding distance (2.30 Å) and 1 further Ru–H contact at a bonding distance (1.82 Å). RuEt⁺ has 1 new Ru–C contact at a bonding distance (2.28 Å) and 1 new Ru–H contact at a bonding distance (1.75 Å). So this value isn't comparable with an intact ion's. ωB97M-V is 0.55 eV from CCSD(T) for this value, so the main value is unsure. CCSD(T) is unsure, since its triples move it by 0.75 eV for this value.", "ωB97M-V": 10.75, "PBE0-D3(BJ)": 10.77, "r²SCAN-D4": 10.86, "B2GP-PLYP-D3(BJ)": 11.26, "CCSD(T)": 11.3}, {"member": "e⁻ + RuCpEt(CO) → RuEt(CO)⁺ (rearranged) + Cp + 2 e⁻", "note": "RuCpEt(CO) has 1 further Ru–C contact at a bonding distance (2.25 Å) and 1 further Ru–H contact at a bonding distance (1.74 Å). RuEt(CO)⁺ has 1 stretched or broken C–H bond (2.14 Å). So this value isn't comparable with an intact ion's. The triplet of RuEt(CO)⁺ lies too close to its singlet to be sure of its spin.", "ωB97M-V": 11.04, "PBE0-D3(BJ)": 11.04, "r²SCAN-D4": 10.92, "B2GP-PLYP-D3(BJ)": 11.4}, {"member": "e⁻ + RuCpEt(CO)2 → RuEt(CO)2⁺ + Cp + 2 e⁻", "ωB97M-V": 10.73, "PBE0-D3(BJ)": 10.7, "r²SCAN-D4": 10.7, "B2GP-PLYP-D3(BJ)": 11.14}], "agreement": {"margin": 0.05, "all methods": {"on_each_member's_sign": {"agree": 3, "disagree": 0}, "on_each_pair's_order": {"agree": 2, "disagree": 0, "too_close_to_tell": 1}}, "PBE0-D3(BJ) against ωB97M-V": {"on_each_member's_sign": {"agree": 3, "disagree": 0}, "on_each_pair's_order": {"agree": 2, "disagree": 0, "too_close_to_tell": 1}, "mean_difference": -0.00333, "mean_absolute_difference_as_percent_of_the_mean_size": 0.2, "mean_absolute_difference_in_changes_between_members_as_percent_of_their_mean_size": 16.1}, "r²SCAN-D4 against ωB97M-V": {"on_each_member's_sign": {"agree": 3, "disagree": 0}, "on_each_pair's_order": {"agree": 2, "disagree": 0, "too_close_to_tell": 1}, "mean_difference": -0.0133, "mean_absolute_difference_as_percent_of_the_mean_size": 0.8, "mean_absolute_difference_in_changes_between_members_as_percent_of_their_mean_size": 74.2}, "B2GP-PLYP-D3(BJ) against ωB97M-V": {"on_each_member's_sign": {"agree": 3, "disagree": 0}, "on_each_pair's_order": {"agree": 2, "disagree": 0, "too_close_to_tell": 1}, "mean_difference": 0.427, "mean_absolute_difference_as_percent_of_the_mean_size": 3.9, "mean_absolute_difference_in_changes_between_members_as_percent_of_their_mean_size": 48.4}}}, {"quantity": "the threshold at 0 K of dissociative attachment, with the electron on what remains, in eV", "methods_and_checks": ["A threshold is the least energy that an electron has to bring for the parts at rest, with no barrier or resonance calculated, and a negative one means that the step gives out energy. Single points in PySCF, in a triple-zeta basis with diffuse functions (quadruple zeta for CCSD(T)), on ωB97X-D3(BJ) structures, with a shared spin–orbit shift and, unless the value is vertical, zero-point energy. A member may never have been made. Each ion has the lowest form that any start reached. Other isomers weren't searched for, and may lie lower. Thresholds of attachment aren't checked against measurements."], "members": [{"member": "e⁻ + RuCpEt → RuEt⁻ + Cp", "note": "RuCpEt has 1 further Ru–C contact at a bonding distance (2.30 Å) and 1 further Ru–H contact at a bonding distance (1.82 Å). In ωB97M-V, RuEt⁻ is a mixture of spins (⟨S²⟩ is 2.23, against 2.00 for a pure triplet), and no energy is corrected for that.", "ωB97M-V": 3.54, "PBE0-D3(BJ)": 3.46, "r²SCAN-D4": 3.38, "B2GP-PLYP-D3(BJ)": 3.98, "CCSD(T)": 3.78}, {"member": "e⁻ + RuCpEt(CO) → RuEt(CO)⁻ + Cp", "note": "RuCpEt(CO) has 1 further Ru–C contact at a bonding distance (2.25 Å) and 1 further Ru–H contact at a bonding distance (1.74 Å). The triplet of RuEt(CO)⁻ lies too close to its singlet to be sure of its spin.", "ωB97M-V": 3.41, "PBE0-D3(BJ)": 3.25, "r²SCAN-D4": 3.04, "B2GP-PLYP-D3(BJ)": 3.13}, {"member": "e⁻ + RuCpEt(CO)2 → RuEt(CO)2⁻ + Cp", "ωB97M-V": 2.24, "PBE0-D3(BJ)": 2.03, "r²SCAN-D4": 1.87, "B2GP-PLYP-D3(BJ)": 1.98}], "agreement": {"margin": 0.05, "all methods": {"on_each_member's_sign": {"agree": 3, "disagree": 0}, "on_each_pair's_order": {"agree": 3, "disagree": 0}}, "PBE0-D3(BJ) against ωB97M-V": {"on_each_member's_sign": {"agree": 3, "disagree": 0}, "on_each_pair's_order": {"agree": 3, "disagree": 0}, "mean_difference": -0.15, "mean_absolute_difference_as_percent_of_the_mean_size": 4.9, "mean_absolute_difference_in_changes_between_members_as_percent_of_their_mean_size": 10.0}, "r²SCAN-D4 against ωB97M-V": {"on_each_member's_sign": {"agree": 3, "disagree": 0}, "on_each_pair's_order": {"agree": 3, "disagree": 0}, "mean_difference": -0.3, "mean_absolute_difference_as_percent_of_the_mean_size": 9.8, "mean_absolute_difference_in_changes_between_members_as_percent_of_their_mean_size": 16.2}, "B2GP-PLYP-D3(BJ) against ωB97M-V": {"on_each_member's_sign": {"agree": 3, "disagree": 0}, "on_each_pair's_order": {"agree": 3, "disagree": 0}, "mean_difference": -0.0333, "mean_absolute_difference_as_percent_of_the_mean_size": 10.7, "mean_absolute_difference_in_changes_between_members_as_percent_of_their_mean_size": 55.4}}}]}